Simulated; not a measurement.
{"formula": "Ca2N", "space_group": "R-3m", "property": "relaxed structure and ground state", "method": {"name": "r²SCAN0", "program": "dft", "in_general": "The crystal is relaxed with density functional theory in a plane-wave PAW code, using r²SCAN0, a hybrid of r²SCAN with a quarter of exact exchange, with spin. DFT starts from a learned potential's guess (PET-MAD or PET-OMat) where that lies near the starting structure, and from the starting structure too where the guess goes far. A few collinear magnetic orders are tried wherever a moment survives, and the relaxation keeps the starting symmetry unless such an order lowers it. All this is at 0 K, for perfectly ordered crystals, without zero-point energy, spin–orbit coupling, a Hubbard U or long-range dispersion forces. Here r²SCAN relaxes each crystal first and searches its magnetic orders. r²SCAN0 then relaxes it again on a coarser k-mesh, and its energy is corrected to the usual mesh by the change that r²SCAN shows between the two. In HSE06, where we tested it, that leaves an error of about 2 meV per atom in an insulator, and up to 20 in a metal. Where both functionals give a crystal no moments and a gap of over 0.15 eV, and r²SCAN shows that the coarser mesh displaces its structure, that is corrected in the same way."}, "notes": ["r²SCAN0 began from r²SCAN's result, and ran on a coarser k-mesh. Its energy is corrected to the usual mesh by the change that r²SCAN shows between the two, which in a metal leaves it uncertain by 5 to 20 meV per atom."], "structure": {"cell": {"a": 3.593, "c": 19.386}, "sites": [["Ca", "6c", 0, 0, 0.2696], ["N", "3a", 0, 0, 0]], "relaxed_in": "r²SCAN0", "starting_structure": "a measured one from the Crystallography Open Database", "before_relaxation": {"space_group": "R-3m", "cell": {"a": 3.627, "c": 18.972}, "sites": [["Ca", "6c", 0, 0, 0.2663], ["N", "3a", 0, 0, 0]]}}, "values": {"volume_Å3_per_atom": 24.08, "density_g_per_cm3": 2.16, "formation_energy_eV_per_atom": -0.84, "band_gap_eV": 0.0, "magnetic_order": "none"}, "measured": ["Measured at 298 K: a = 3.627 Å and c = 18.972 Å (Baker et al., Acta Crystallographica E, 2001; COD 2200084). The relaxed volume is 0.3% larger. In the measured cell, the relaxed fractional coordinates put every atom within 0.07 Å of its measured place."], "notes_on_the_results": {"notes": ["Relaxed Ca₂N: space group R-3m, 3 atoms in the primitive cell, 24.08 Å³ per atom, 2.16 g/cm³", "Neighbours: Ca has 3 N at 2.41 Å [CaN₃, with angles of 96°]. N has 6 Ca at 2.41 Å [NCa₆ octahedron, angles 84 to 96°]. The shortest Ca–Ca distance is 3.23 Å.", "The strongest bonds, judged by their lengths, form layers, and the shortest contact between those is Ca–Ca at 4.50 Å.", "Formation energy: −0.840 eV per atom, from fcc Ca (space group Fm-3m) and N₂ molecules.", "Magnetism: no moments.", "r²SCAN had relaxed the crystal to 23.97 Å³ per atom.", "Band gap (r²SCAN0): none, so it is a metal."]}, "run_times": {"this_calculation": ["r²SCAN single point, 5 runs (3 atoms): from 4 s (196 k-points, spin-polarised) to 8 s (3,200 k-points) on 4 vCPUs, summing to 29 s.", "r²SCAN relaxation (3 atoms, 578 k-points, spin-polarised, 6 steps): 10 s on 4 vCPUs (AMD EPYC).", "r²SCAN relaxation (3 atoms, 3,200 k-points, 5 steps): 8 s on 16 vCPUs (AMD EPYC).", "r²SCAN0 relaxation (3 atoms, 432 k-points, 6 steps): 3.7 min on 16 vCPUs (AMD EPYC).", "Together these used 64 vCPU-minutes."]}}